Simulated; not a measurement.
{"formula": "CrFe2GaN", "space_group": "C2/m", "property": "plasma frequency and Fermi velocity", "method": {"name": "r²SCAN", "program": "The DFT code and BoltzTraP2 26.3.1", "known_error": "In our tests on 28 metals, its plasma frequencies missed the measured ones by 13% in the median and were mostly too high, most of all in the magnets Fe and FeSn, at 1.7 and 2.6 times the measured."}, "notes": ["BoltzTraP2 interpolated the bands from 466 irreducible k-points. The sums over the Fermi surface are at 300 K, without spin–orbit coupling. The plasma frequency is Drude's, unscreened. All electrons are taken to have one mean free path λ, which isn't calculated. Correlations that make electrons heavier are left out.", "These are the figures of the magnetic order that is given, and can change much with that order.", "The remaining notes are on the crystal's structure and ground state.", "r²SCAN can give a metal moments that are too large, or that the real one lacks, and can choose the wrong order."], "structure": {"cell": {"a": 5.575, "b": 5.281, "c": 3.946, "beta": 91.73}, "sites": [["Cr", "2a", 0, 0, 0], ["Fe", "4f", 0.25, 0.25, 0.5], ["Ga", "2b", 0, 0.5, 0], ["N", "2c", 0, 0, 0.5]], "relaxed_in": "r²SCAN", "starting_structure": "a calculated one from the Alexandria database"}, "values": {"plasma_frequency_eV": 2.54, "rms_fermi_velocity_1e5_m_per_s": 2.66, "resistivity_times_mean_free_path_1e-16_ohm_m2": 21.1, "lowest_plasma_frequency_eV": 2.19, "highest_plasma_frequency_eV": 2.71, "resistivity_times_mean_free_path_along_best_axis_1e-16_ohm_m2": 17.9, "resistivity_times_mean_free_path_along_worst_axis_1e-16_ohm_m2": 26.9}, "ground_state": {"method": "r²SCAN", "program": "dft", "energy_above_hull_meV_per_atom": 257, "magnetic_order": "antiferromagnetic"}, "notes_on_the_results": {"notes": ["The plasma frequency is 2.71 eV at 24° from [10−1], 2.68 along b and 2.19 at 5° from [101], with a root mean square of 2.54. On their own k-mesh, these sums have 0.40 states per eV and atom at the Fermi level.", "The resistivity times λ is 17.9 × 10⁻¹⁶ Ω m² along b, 20.3 at 24° from [10−1] and 26.9 at 5° from [101], with a harmonic mean of 21.1.", "The remaining notes are on the crystal's structure and ground state.", "The crystal's relaxation began in space group P4/mmm with 5 atoms in the primitive cell, and didn't keep that symmetry."]}, "run_times": {"this_property": ["r²SCAN single point with band energies, 3 runs (10 atoms, 10×10×10 k-mesh, spin-polarised): from 13 s (bands at 184 k-points) to 71 s (bands at 320 k-points) on 16 vCPUs, summing to 1.7 min.", "BoltzTraP2, band interpolation and Boltzmann transport, 2 runs (10 atoms, 12 bands): 5 s (184 irreducible k-points) and 5 s (466 irreducible k-points) on 4 vCPUs (Intel Xeon).", "Together these used 28 vCPU-minutes."]}}